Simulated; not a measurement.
{"formula": "SnO2", "crystal": "SnO2", "space_group": "P4_2/mnm", "property": "how much a point defect lowers the lattice thermal conductivity", "of": {"defect": "Al on Sn's site", "site": "2a (0, 0, 0)", "charge": 0, "unpaired_electrons": 1, "guest's_distance_from_that_site_in_r²SCAN_Å": 0.0, "masses_amu": {"Al": 27.0, "Sn": 118.7}, "1e20_per_cm3_as_percent_of_the_atoms": 0.12}, "series": ["Defects on Sn's site in SnO2, at a charge of 0, as scatterers of heat", "Al on Sn's site in SnO2, at each charge, as a scatterer of heat", "Al on Sn's site in different crystals, at a charge of 0, as a scatterer of heat"], "method": {"programs": "VASP 6.6.1 for the forces, phono3py 4.13 for three-phonon scattering and the Boltzmann equation, FourPhonon 1.3 for four-phonon scattering, and our own scripts for the sum over the three lowest branches, isotope scattering (by Tamura's formula), relaxations, force constants and T-matrix", "steps": ["The defect's spin and starting structure were taken from a separate search of ours in VASP, among several structures.", "It was relaxed in r²SCAN in supercells of 72 and 192 sites, and from r²SCAN's structure in HSE06 and in PBEsol in 72, each at that method's own lattice constants, with its spin held. Its distances and stretching constants are given for the large supercell in r²SCAN, and for the small one in the other two. ", "In each of those, force constants were calculated for the guest and its first neighbours, and for any far-moved or spin-bearing atoms and their neighbours, by moves of ±0.02 Å, with symmetry used for equivalent atoms. In r²SCAN's small supercell that was done for the nearest 9 atoms, out to about the second neighbours, and every method takes the outer ones' part from there. HSE06 and PBEsol take the change from the small supercell to the large one from r²SCAN. Further out, to about 9 Å, the change in the force constants comes from the defect's strain and the pure crystal's third-order constants.", "Each phonon's rate of scattering is the T-matrix's, which holds to all orders for one defect in an endless crystal (after Mingo and others, 2010). It's averaged over the defect's orientations, multiplied by the concentration, and added to the phonon's other rates. A rate that is given for a frequency is a weighted mean over the phonons within about 12% of it, each scaled to it as the fourth power (or within about 20% and as the square, for the pure crystal's). So near a sharp resonance it can be far from the rate at that very frequency. Mass and bonds interfere, so their separate parts don't add up to the whole. A resonance here is a frequency at which one scattering channel's phase shift rises through an odd multiple of π/2, where that channel scatters as strongly as it can. It may be sharp or very broad, and is counted only if the shift goes on by at least 0.1π before it falls back. The shifts are found with the crystal's spectrum smoothed over about 0.2% of its highest frequency, so a resonance that needs a sharper feature of that spectrum, such as a flat band's edge, isn't counted. In 200 tests on coarser grids of frequencies and wavevectors, 96% gave the same result within 3%. In the others the lowest resonance moved by up to 60%, or was found on only one grid.", "The pure crystal was relaxed in each method, at 0 K and with no thermal expansion. HSE06's was relaxed in r²SCAN with the hybrid's change in the forces and stress added, as found in a supercell of 72 atoms.", "Its harmonic force constants come from moving each atom by ±0.02 Å, in r²SCAN in a supercell of 192 atoms. HSE06's and PBEsol's are those, plus the method's own difference from r²SCAN in 72 atoms. Each supercell has one k-point, away from Γ, and a cutoff of 420 eV. The dipoles' long-range part has VASP's Born charges in PBEsol, and the electronic permittivity in r²SCAN from our DFT code. It's multiplied by 1.06 in HSE06 and 0.89 in PBEsol, as fitted to their distant force constants.", "Its third- and fourth-order constants were fitted to the forces in small, randomly shaken supercells, in r²SCAN and in PBEsol. HSE06 has no fit of its own. It takes r²SCAN's, with the third order multiplied by 1.00, the ratio of the two methods' cubic forces in one shaken supercell.", "The conductivity is the lattice's alone, with three-phonon, four-phonon and natural isotope scattering, and is a mean over directions unless one is named. Relaxation times were summed over a mesh of 7,225 wavevectors, except in the three lowest branches, which our own script summed over 6,000 distinct ones that crowd towards Γ. There the three- and four-phonon rates are interpolated, with the three-phonon ones near Γ calculated on meshes two and four times as fine. For longer waves than were calculated, both are taken to fall as the square of the frequency. What the full solution of the Boltzmann equation adds to the relaxation times' result was taken from a mesh of 1,053 wavevectors, and the tunnelling between branches was added."], "known_error": "This method missed our pass mark against measurements at 300 K. For 11 impurities that give few free carriers, r²SCAN's added thermal resistivity is typically off by a factor of 1.6, either way, where the mark was 1.5. The worst three are off by 2.5 to 3, and the conductivity itself typically by 22%. Of 21 pairs of their samples that differ clearly, 15 are in the right order. A twelfth impurity gave no result. No oxide is in that check. The change in the force constants is cut off beyond the nearest atoms, in every method alike. Against r²SCAN's own forces for a frozen sound wave, on ten dopants, that put the bonds' part of the scattering off by about 10% in the middle of the acoustic band, and by a typical factor of 1.5 (2.7 at worst) at the lowest frequencies tested, either way. Against published calculations of 12 defects, r²SCAN's added resistivity is within 40% for nine. For three shallow dopants it's about two to four times smaller than theirs, which we haven't explained."}, "results": {"r²SCAN": {"mean_conductivity_at_300_K_W_per_m_K": {"pure": 47.4, "1e17 per cm³": 47.4, "1e18 per cm³": 47.1, "1e19 per cm³": 44.8, "1e20 per cm³": 32.4, "1e21 per cm³": 13.6}, "defects_per_cm3_that_lower_it_by": {"a tenth": 2e+19, "half": 2.7e+20}, "with_1e20_defects_per_cm3": {"fall_at_300_K_percent": 32, "added_thermal_resistivity_at_300_K_m_K_per_kW": 9.8, "conductivity_at_300_K_with_part_of_the_scattering_W_per_m_K": {"the change of mass alone": 40.9, "the change of the bonds alone": 32.0}, "other_conductivities_W_per_m_K": {"across c, at 300 K": {"pure": 41.5, "with_defects": 29.0}, "along c, at 300 K": {"pure": 59.2, "with_defects": 39.1}, "at 200 K": {"pure": 80.8, "with_defects": 46.4}, "at 400 K": {"pure": 33.2, "with_defects": 24.9}, "at 600 K": {"pure": 20.8, "with_defects": 17.1}, "with boundaries that limit free paths to 20 nm, at 300 K": {"pure": 12.1, "with_defects": 9.57}, "with boundaries that limit free paths to 100 nm, at 300 K": {"pure": 23.9, "with_defects": 16.4}, "with boundaries that limit free paths to 1000 nm, at 300 K": {"pure": 37.8, "with_defects": 24.6}}, "below_which_half_of_the_heat_is_carried_by_relaxation_times_at_300_K": {"frequency_THz": {"pure": 3.1}, "free_path_nm": {"pure": 80}}, "mean_scattering_rates_of_phonons_at_300_K_per_ns": {"1.5 THz": {"by_the_defects": 2.8, "by_their_mass_alone": 0.43, "by_their_bonds_alone": 2.4, "in_the_pure_crystal": 15}, "2 THz": {"by_the_defects": 8.5, "by_their_mass_alone": 1.4, "by_their_bonds_alone": 7.6, "in_the_pure_crystal": 26}, "3 THz": {"by_the_defects": 89, "by_their_mass_alone": 7.5, "by_their_bonds_alone": 92, "in_the_pure_crystal": 52}, "4 THz": {"by_the_defects": 81, "by_their_mass_alone": 27, "by_their_bonds_alone": 91, "in_the_pure_crystal": 90}, "6 THz": {"by_the_defects": 110, "by_their_mass_alone": 59, "by_their_bonds_alone": 110, "in_the_pure_crystal": 170}, "8 THz": {"by_the_defects": 140, "by_their_mass_alone": 39, "by_their_bonds_alone": 150, "in_the_pure_crystal": 230}}}, "lowest_resonance": {"frequency_THz": 2.8}, "the_guest's_neighbours": [{"to": "4 O", "distance_Å": 1.94, "stretching_constant_eV_per_Å2": 3.2}, {"to": "2 O", "distance_Å": 1.96, "stretching_constant_eV_per_Å2": 3.4}], "Sn's_neighbours_in_the_pure_crystal": [{"to": "6 O", "distance_Å": 2.07, "stretching_constant_eV_per_Å2": 7.8}], "principal_stiffnesses_against_moving_that_atom_alone_eV_per_Å2": {"Al": [7.8, 10.0, 14.6], "Sn in the pure crystal": [20.3, 25.1, 33.6]}}, "HSE06": {"mean_conductivity_at_300_K_W_per_m_K": {"pure": 47.9, "1e17 per cm³": 47.9, "1e18 per cm³": 47.7, "1e19 per cm³": 45.5, "1e20 per cm³": 33.2, "1e21 per cm³": 13.7}, "defects_per_cm3_that_lower_it_by": {"a tenth": 2.2e+19, "half": 2.7e+20}, "with_1e20_defects_per_cm3": {"fall_at_300_K_percent": 31, "added_thermal_resistivity_at_300_K_m_K_per_kW": 9.2, "conductivity_at_300_K_with_part_of_the_scattering_W_per_m_K": {"the change of mass alone": 41.6, "the change of the bonds alone": 32.3}, "other_conductivities_W_per_m_K": {"across c, at 300 K": {"pure": 41.7, "with_defects": 28.9}, "along c, at 300 K": {"pure": 60.4, "with_defects": 41.9}, "at 200 K": {"pure": 82.1, "with_defects": 47.7}, "at 400 K": {"pure": 33.6, "with_defects": 25.6}, "at 600 K": {"pure": 21.0, "with_defects": 17.6}, "with boundaries that limit free paths to 20 nm, at 300 K": {"pure": 12.4, "with_defects": 10.1}, "with boundaries that limit free paths to 100 nm, at 300 K": {"pure": 24.1, "with_defects": 17.2}, "with boundaries that limit free paths to 1000 nm, at 300 K": {"pure": 38.1, "with_defects": 25.4}}, "below_which_half_of_the_heat_is_carried_by_relaxation_times_at_300_K": {"frequency_THz": {"pure": 3.1}, "free_path_nm": {"pure": 83}}, "mean_scattering_rates_of_phonons_at_300_K_per_ns": {"1.5 THz": {"by_the_defects": 3.3, "by_their_mass_alone": 0.42, "by_their_bonds_alone": 3.5, "in_the_pure_crystal": 14}, "2 THz": {"by_the_defects": 11, "by_their_mass_alone": 1.3, "by_their_bonds_alone": 14, "in_the_pure_crystal": 25}, "3 THz": {"by_the_defects": 52, "by_their_mass_alone": 7.4, "by_their_bonds_alone": 86, "in_the_pure_crystal": 51}, "4 THz": {"by_the_defects": 70, "by_their_mass_alone": 27, "by_their_bonds_alone": 75, "in_the_pure_crystal": 90}, "6 THz": {"by_the_defects": 86, "by_their_mass_alone": 59, "by_their_bonds_alone": 65, "in_the_pure_crystal": 170}, "8 THz": {"by_the_defects": 100, "by_their_mass_alone": 33, "by_their_bonds_alone": 100, "in_the_pure_crystal": 220}}}, "lowest_resonance": {"frequency_THz": 4.2}, "the_guest's_neighbours": [{"to": "1 O", "distance_Å": 1.86, "stretching_constant_eV_per_Å2": 6.4}, {"to": "4 O", "distance_Å": 1.95, "stretching_constant_eV_per_Å2": 2.3}, {"to": "1 O", "distance_Å": 2.09, "stretching_constant_eV_per_Å2": -0.7}], "Sn's_neighbours_in_the_pure_crystal": [{"to": "6 O", "distance_Å": 2.06, "stretching_constant_eV_per_Å2": 7.6}], "principal_stiffnesses_against_moving_that_atom_alone_eV_per_Å2": {"Al": [12.1, 14.8, 17.5], "Sn in the pure crystal": [20.4, 24.5, 33.9]}}, "PBEsol": {"mean_conductivity_at_300_K_W_per_m_K": {"pure": 38.6, "1e17 per cm³": 38.6, "1e18 per cm³": 38.4, "1e19 per cm³": 36.8, "1e20 per cm³": 27.3, "1e21 per cm³": 11.9}, "defects_per_cm3_that_lower_it_by": {"a tenth": 2.3e+19, "half": 3.1e+20}, "with_1e20_defects_per_cm3": {"fall_at_300_K_percent": 29, "added_thermal_resistivity_at_300_K_m_K_per_kW": 11, "conductivity_at_300_K_with_part_of_the_scattering_W_per_m_K": {"the change of mass alone": 33.7, "the change of the bonds alone": 27.7}, "other_conductivities_W_per_m_K": {"across c, at 300 K": {"pure": 33.7, "with_defects": 24.4}, "along c, at 300 K": {"pure": 48.3, "with_defects": 33.0}, "at 200 K": {"pure": 65.4, "with_defects": 39.3}, "at 400 K": {"pure": 27.1, "with_defects": 20.9}, "at 600 K": {"pure": 16.9, "with_defects": 14.3}, "with boundaries that limit free paths to 20 nm, at 300 K": {"pure": 10.9, "with_defects": 8.69}, "with boundaries that limit free paths to 100 nm, at 300 K": {"pure": 20.7, "with_defects": 14.6}, "with boundaries that limit free paths to 1000 nm, at 300 K": {"pure": 31.4, "with_defects": 21.2}}, "below_which_half_of_the_heat_is_carried_by_relaxation_times_at_300_K": {"frequency_THz": {"pure": 3.0}, "free_path_nm": {"pure": 68}}, "mean_scattering_rates_of_phonons_at_300_K_per_ns": {"1.5 THz": {"by_the_defects": 3.0, "by_their_mass_alone": 0.5, "by_their_bonds_alone": 2.5, "in_the_pure_crystal": 19}, "2 THz": {"by_the_defects": 9.1, "by_their_mass_alone": 1.7, "by_their_bonds_alone": 8.2, "in_the_pure_crystal": 33}, "3 THz": {"by_the_defects": 77, "by_their_mass_alone": 10, "by_their_bonds_alone": 73, "in_the_pure_crystal": 65}, "4 THz": {"by_the_defects": 87, "by_their_mass_alone": 35, "by_their_bonds_alone": 77, "in_the_pure_crystal": 110}, "6 THz": {"by_the_defects": 110, "by_their_mass_alone": 48, "by_their_bonds_alone": 100, "in_the_pure_crystal": 170}, "8 THz": {"by_the_defects": 150, "by_their_mass_alone": 63, "by_their_bonds_alone": 150, "in_the_pure_crystal": 310}}}, "lowest_resonance": {"frequency_THz": 2.7}, "the_guest's_neighbours": [{"to": "6 O", "distance_Å": 1.96, "stretching_constant_eV_per_Å2": 2.9}], "Sn's_neighbours_in_the_pure_crystal": [{"to": "6 O", "distance_Å": 2.07, "stretching_constant_eV_per_Å2": 7.3}], "principal_stiffnesses_against_moving_that_atom_alone_eV_per_Å2": {"Al": [8.6, 10.3, 14.9], "Sn in the pure crystal": [18.6, 22.7, 31.2]}}}, "agreement": "At 300 K, 1e20 of these defects per cm³ lower the mean conductivity by 32% in r²SCAN, 31% in HSE06 and 29% in PBEsol. So the methods agree closely on the added resistivity, whose largest value is 1.16 times the smallest. Beside that of the Sn that it replaces, the guest's mean stiffness is 59% lower in r²SCAN, 44% lower in HSE06 and 53% lower in PBEsol. In every method the change of the bonds alone scatters more than that of mass. The lowest resonance is at 2.8 THz in r²SCAN, 4.2 THz in HSE06 and 2.7 THz in PBEsol.", "structure": {"host": {"cell_in_Å": {"r²SCAN": {"a": 4.765, "c": 3.207}, "HSE06": {"a": 4.756, "c": 3.194}, "PBEsol": {"a": 4.772, "c": 3.216}}, "sites_in_r²SCAN": [["Sn", "2a", 0.0, 0.0, 0.0], ["O", "4f", 0.3058, 0.3058, 0.0]], "starting_structure": "a measured one from the Crystallography Open Database"}, "the_guest's_place_in_r²SCAN_as_fractions_of_the_cell": [0.0, 0.0, 0.0], "nearby_atoms_in_r²SCAN_in_Å_from_the_guest_with_x_along_a_and_y_in_the_plane_of_a_and_b": [["Al", 0.0, 0.0, 0.0], ["O", 0.89, -0.89, 1.48], ["O", -0.89, 0.89, 1.48], ["O", 0.89, -0.89, -1.48], ["O", -0.89, 0.89, -1.48], ["O", 1.39, 1.39, 0.0], ["O", -1.39, -1.39, 0.0], ["Sn", 0.0, 0.0, 3.13], ["Sn", 0.0, 0.0, -3.13]]}, "notes": {"on all the methods": ["These values are for this defect alone, spread at random, with no clusters or precipitates. The higher concentrations may be far more than the crystal can dissolve.", "Scattering by the defect's spin, or by its hopping between equivalent distortions, is left out.", "Spin–orbit coupling is left out.", "In r²SCAN, the added resistivity at 1e20 per cm³ changes by 2% without the finest mesh of wavevectors, by relaxation times, and by 9.8% if the second neighbours' own force constants come from the strain alone.", "The pure crystal's own force constants and scattering rates were calculated once beforehand, in 563 core-hours, which the runs below leave out."], "on r²SCAN": ["Its highest filled level lies only 0.22 eV below the lowest empty one of that spin. The force constants are sensitive to that gap, and phonons may also scatter by exciting the electrons, which is left out."], "on PBEsol": ["Its highest filled level lies only 0.27 eV below the lowest empty one of that spin. The force constants are sensitive to that gap, and phonons may also scatter by exciting the electrons, which is left out."]}, "run_times": ["r²SCAN relaxation in VASP (72 atoms): 651 s on 16 vCPUs (AMD EPYC).", "r²SCAN force constants in VASP, 4 runs (72 atoms): 1,138 to 1,220 s each on 16 vCPUs (AMD EPYC, Intel Xeon).", "the change in the force constants, and the supercell's stability, 4 runs: 1 to 2 s each on 4 vCPUs (AMD EPYC, Intel Xeon).", "r²SCAN relaxation in VASP, 2 runs (192 atoms): 1,729 to 7,258 s each on 32 vCPUs (AMD EPYC, Intel Xeon).", "r²SCAN force constants in VASP, 3 runs (192 atoms): 6,309 to 9,192 s each on 32 vCPUs (AMD EPYC, Intel Xeon).", "the T-matrix, and the Boltzmann equation in phono3py, 3 runs: 231 to 342 s each on 16 vCPUs (AMD EPYC).", "the scattering's phase shifts, for any resonances, 3 runs: 65 to 83 s each on 16 vCPUs (AMD EPYC, Intel Xeon).", "HSE06 relaxation in VASP, 5 runs (72 atoms): 982 to 1,923 s each on 32 vCPUs (AMD EPYC, Intel Xeon).", "HSE06 single point, with the orbitals' phases, in VASP (72 atoms): 656 s on 32 vCPUs (AMD EPYC).", "HSE06 force constants in VASP, 6 runs (72 atoms): 2,599 to 3,517 s each on 32 vCPUs (AMD EPYC, Intel Xeon).", "PBEsol relaxation in VASP (72 atoms): 488 s on 16 vCPUs (AMD EPYC).", "PBEsol force constants in VASP (72 atoms): 1,598 s on 16 vCPUs (AMD EPYC)."]}